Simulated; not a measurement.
{"formula": "C14H11ClN4O2S", "space_group": "P-1", "property": "relaxed structure and formation energy", "method": {"name": "r²SCAN+rVV10", "program": "dft", "known_error": "On molecular and organic crystals with hydrogen in our tests, none with a Hubbard U, it put 14 formation energies 0.1 eV per atom below their measured enthalpies, and made volumes 5% too small, on average. Its competing phases and elements may have used any of our builds. Put on one zero, their energies agreed within 0.13 meV per atom in nine of ten, but about one magnetic run in fifty ended in another state."}, "notes": ["The hull is built from a list of measured and predicted phases of these elements, in the same method. Most of those were relaxed by a learned potential and then loosely by DFT, which in a few left the potential's cell as it was.", "The formation energy leaves out zero-point energy, which matters with so much hydrogen, and in our tests those of compounds rich in N–H bonds lay 0.06 to 0.19 eV per atom below their measured enthalpies.", "The cohesive energy is relative to free atoms, and not to free molecules.", "An organic compound can lie far above the hull and still keep, since its bonds change only over high barriers.", "The groups are judged by their atoms' distances, and leave out bonds to metals.", "A label such as C1 counts that element's sites, in the structure's order.", "The formation energy is relative to graphite, H₂ molecules, O₂ molecules, N₂ molecules, orthorhombic S₈ and Cl₂ molecules.", "Our list of phases has no other structure of this formula, so none was compared.", "In a crystal of molecules, the gap in r²SCAN+rVV10 was typically 35 to 45% narrower than by G₀W₀ in our tests."], "values": {"formation_energy_eV_per_atom": -0.118, "energy_above_hull_meV_per_atom": 272, "cohesive_energy_eV_per_atom": 5.05, "band_gap_eV": 2.15, "gap_is_direct": false, "least_direct_gap_eV": 2.18, "density_g_per_cm3": 1.64, "volume_Å3_per_atom": 10.27, "magnetic_order": "none", "covalent_groups_of_non_metals_per_formula_unit": {"C14H11ClN4O2S": 1}, "dimensions_of_bonding": 0, "is_polar": false, "nearest_neighbours_Å": {"H–N": 1.01, "C–H": 1.08, "C–N": 1.31, "C–C": 1.37, "O–S": 1.44, "C–Cl": 1.73}, "neighbours": {"C1, C2, C3, C4, C7, C10 and C13": "1 H at 1.08 Å and 2 C at 1.37 to 1.41 Å (C–C–C 119 to 121°)", "C5": "2 C at 1.37 and 1.42 Å (121° apart) and 1 Cl at 1.73 Å", "C6": "2 C at 1.40 Å (121° apart) and 1 S at 1.73 Å", "C8, C9 and C12": "1 N at 1.35 to 1.36 Å and 2 C at 1.41 to 1.43 Å", "C11": "1 H at 1.08 Å, 1 N at 1.31 Å and 1 C at 1.43 Å (N–C–C 122°)", "C14": "2 N at 1.31 and 1.39 Å and 1 C at 1.43 Å", "H1, H2, H3, H4, H5, H6, H7 and H8": "1 C at 1.08 Å", "H9": "1 N at 1.02 Å, facing 1 N at 2.05 Å (N–H···N 166°)", "H10": "1 N at 1.01 Å, facing 1 N at 2.47 Å (N–H···N 124°)", "H11": "1 N at 1.02 Å, facing 1 O at 1.96 Å (N–H···O 155°)", "O1 and O2": "1 S at 1.44 Å", "N1 and N2": "2 C at 1.31 to 1.36 Å (118° apart)", "N3": "2 H at 1.01 and 1.02 Å (117° apart) and 1 C at 1.36 Å", "N4": "1 H at 1.02 Å, 1 C at 1.39 Å and 1 S at 1.66 Å (C–N–S 127°)", "S": "2 O at 1.44 Å (119° apart), 1 N at 1.66 Å and 1 C at 1.73 Å", "Cl": "1 C at 1.73 Å"}, "lowest_mixture_of_other_formulas": [{"formula": "C", "share_of_atoms": 0.4}, {"formula": "NH4CH2O2N", "space_group": "Ibam", "share_of_atoms": 0.262, "formation_energy_eV_per_atom": -0.731, "structure_is_from": "the Materials Project"}, {"formula": "NH4Cl", "space_group": "P-43m", "share_of_atoms": 0.182, "formation_energy_eV_per_atom": -0.706, "structure_is_from": "the Materials Project"}, {"formula": "(NH4)2S5", "space_group": "P2_1/c", "share_of_atoms": 0.081, "formation_energy_eV_per_atom": -0.3, "structure_is_from": "the Materials Project"}, {"formula": "(NH4)2SO4", "space_group": "Pna2_1", "share_of_atoms": 0.049, "formation_energy_eV_per_atom": -0.92, "structure_is_from": "the Materials Project"}, {"formula": "N2", "space_group": "P4_2/mnm", "share_of_atoms": 0.026, "formation_energy_eV_per_atom": -0.047, "structure_is_from": "the Materials Project"}], "energy_above_that_mixture_meV_per_atom": 272}, "structure": {"cell": {"a": 7.63, "b": 9.041, "c": 11.112, "alpha": 98.13, "beta": 94.86, "gamma": 115.12}, "sites": [["C", "2i", 0.0477, 0.0287, 0.2821], ["C", "2i", 0.0843, 0.2685, 0.431], ["C", "2i", 0.1123, 0.8101, 0.5614], ["C", "2i", 0.1484, 0.051, 0.7085], ["C", "2i", 0.1505, 0.5558, 0.8627], ["C", "2i", 0.165, 0.1881, 0.3522], ["C", "2i", 0.1515, 0.7075, 0.8601], ["C", "2i", 0.2324, 0.9721, 0.6302], ["C", "2i", 0.2302, 0.5248, 0.9707], ["C", "2i", 0.2348, 0.8355, 0.9651], ["C", "2i", 0.3061, 0.3561, 0.0772], ["C", "2i", 0.3089, 0.6553, 0.0772], ["C", "2i", 0.3128, 0.8115, 0.0723], ["C", "2i", 0.3766, 0.4837, 0.1856], ["H", "2i", 0.1097, 0.967, 0.2205], ["H", "2i", 0.0924, 0.729, 0.776], ["H", "2i", 0.1776, 0.7471, 0.5035], ["H", "2i", 0.1751, 0.393, 0.4842], ["H", "2i", 0.2382, 0.1747, 0.763], ["H", "2i", 0.2368, 0.9551, 0.9598], ["H", "2i", 0.3129, 0.2391, 0.079], ["H", "2i", 0.3777, 0.9104, 0.1531], ["H", "2i", 0.5094, 0.161, 0.6787], ["H", "2i", 0.4906, 0.9807, 0.5894], ["H", "2i", 0.484, 0.5603, 0.3701], ["O", "2i", 0.4552, 0.1862, 0.249], ["O", "2i", 0.4704, 0.6559, 0.5367], ["N", "2i", 0.2345, 0.3769, 0.9732], ["N", "2i", 0.3795, 0.6297, 0.1844], ["N", "2i", 0.4246, 0.0517, 0.619], ["N", "2i", 0.4531, 0.4655, 0.2973], ["S", "2i", 0.4124, 0.2877, 0.3421], ["Cl", "2i", 0.0539, 0.4016, 0.7316]], "relaxed_in": "r²SCAN+rVV10", "before_relaxation": {"source": "a measured one from the Crystallography Open Database", "space_group": "P-1", "cell": {"a": 7.924, "b": 9.199, "c": 11.188, "alpha": 98.32, "beta": 94.96, "gamma": 115.42}, "sites": [["C", "2i", 0.0451, 0.0344, 0.2878], ["C", "2i", 0.0853, 0.2716, 0.4262], ["C", "2i", 0.1009, 0.8013, 0.5638], ["C", "2i", 0.1409, 0.0398, 0.7014], ["C", "2i", 0.1601, 0.5533, 0.8672], ["C", "2i", 0.1628, 0.1925, 0.3524], ["C", "2i", 0.1652, 0.7024, 0.8671], ["C", "2i", 0.2189, 0.9607, 0.6274], ["C", "2i", 0.2339, 0.5233, 0.976], ["C", "2i", 0.2448, 0.8279, 0.9711], ["C", "2i", 0.3021, 0.3565, 0.0802], ["C", "2i", 0.3098, 0.6488, 0.0827], ["C", "2i", 0.3135, 0.8021, 0.0768], ["C", "2i", 0.3723, 0.4798, 0.1893], ["H", "2i", 0.105, 0.991, 0.249], ["H", "2i", 0.126, 0.724, 0.797], ["H", "2i", 0.151, 0.749, 0.522], ["H", "2i", 0.172, 0.38, 0.468], ["H", "2i", 0.206, 0.134, 0.737], ["H", "2i", 0.254, 0.926, 0.976], ["H", "2i", 0.306, 0.26, 0.088], ["H", "2i", 0.363, 0.876, 0.142], ["H", "2i", 0.458, 0.122, 0.649], ["H", "2i", 0.458, 0.981, 0.591], ["H", "2i", 0.479, 0.537, 0.356], ["O", "2i", 0.4368, 0.1819, 0.2497], ["O", "2i", 0.4865, 0.6647, 0.5385], ["N", "2i", 0.2339, 0.3766, 0.9767], ["N", "2i", 0.3794, 0.6234, 0.1902], ["N", "2i", 0.405, 0.0354, 0.6151], ["N", "2i", 0.4463, 0.4575, 0.2985], ["S", "2i", 0.4011, 0.2831, 0.3417], ["Cl", "2i", 0.066, 0.404, 0.7376]]}}, "measured": ["The calculation began from the structure of COD 2010283 (Liu et al., Acta Crystallographica C, 1994, doi:10.1107/S0108270194003331)."], "notes_on_the_results": {"notes": ["DFT reaches this structure both by itself and after a learned potential has taken the relaxation's first steps. No distortion of lower symmetry was looked for, except any that an order of spins or orbitals brings, so the crystal may be unstable against one.", "Its volume ends 6% smaller than in the measured structure from which it began. The calculation leaves out thermal and zero-point expansion.", "The strongest bonds, judged by their lengths, form separate C₁₄H₁₁O₂N₄SCl groups, and the shortest contact between those is H–O at 1.96 Å. Between atoms other than H it is O–N at 2.92 Å.", "No moments survive from a start with parallel spins.", "The band gap is indirect, from a point near k = (0.31, −0.11, 0.13) to the zone-boundary point k = (0.5, −0.5, 0). At their nearest, the two edges' k-points lie 0.30 Å⁻¹ apart. The least direct gap lies at the zone-boundary point k = (0.5, −0.5, 0). Here k is in the reciprocal axes of the conventional cell."]}, "run_times": {"relaxation_and_ground_state": ["The learned potential PET-MAD, first guess at the structure, which DFT may not use (66 atoms): 62 s on 4 vCPUs (AMD EPYC).", "r²SCAN+rVV10 single point, 2 runs (66 atoms, 18 k-points, spin-polarised): 18 to 22 s each on 16 vCPUs (AMD EPYC).", "r²SCAN+rVV10 relaxation, 4 runs (66 atoms): from 8 s (18 k-points, 2 steps) to 34 s (18 k-points, 14 steps) on 16 vCPUs (AMD EPYC), summing to 97 s.", "r²SCAN+rVV10 single point with band energies, 2 runs (66 atoms, 18 k-points): 18 s (bands at 60 k-points) and 40 s (bands at 78 k-points) on 16 vCPUs.", "Together these used 56 vCPU-minutes."]}}